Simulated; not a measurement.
{"formula": "Mg8NiIr2", "space_group": "C2/m", "property": "plasma frequency and Fermi velocity", "method": {"name": "r²SCAN", "program": "The DFT code and BoltzTraP2 26.3.1", "known_error": "In our tests on 28 metals, its plasma frequencies missed the measured ones by 13% in the median and were mostly too high, most of all in the magnets Fe and FeSn, at 1.7 and 2.6 times the measured."}, "notes": ["BoltzTraP2 interpolated the bands from 2342 irreducible k-points. The sums over the Fermi surface are at 300 K, without spin–orbit coupling. The plasma frequency is Drude's, unscreened. All electrons are taken to have one mean free path λ, which isn't calculated. Correlations that make electrons heavier are left out."], "structure": {"cell": {"a": 14.684, "b": 4.512, "c": 6.334, "beta": 114.04}, "sites": [["Mg", "4i", 0.1317, 0, 0.4194], ["Mg", "4i", 0.1569, 0, 0.902], ["Mg", "4i", 0.3229, 0, 0.7875], ["Mg", "4i", 0.4882, 0, 0.2633], ["Ni", "2a", 0, 0, 0], ["Ir", "4i", 0.3156, 0, 0.3309]], "relaxed_in": "r²SCAN", "starting_structure": "a calculated one from the Alexandria database"}, "values": {"plasma_frequency_eV": 4.79, "rms_fermi_velocity_1e5_m_per_s": 5.78, "resistivity_times_mean_free_path_1e-16_ohm_m2": 13.8, "lowest_plasma_frequency_eV": 4.35, "highest_plasma_frequency_eV": 5.01, "resistivity_times_mean_free_path_along_best_axis_1e-16_ohm_m2": 13.0, "resistivity_times_mean_free_path_along_worst_axis_1e-16_ohm_m2": 15.6}, "ground_state": {"method": "r²SCAN", "program": "dft", "energy_above_hull_meV_per_atom": 72, "magnetic_order": "none"}, "notes_on_the_results": {"notes": ["The plasma frequency is 5.01 eV along b, 4.97 at 2° from the normal to the ab plane and 4.35 at 2° from a, with a root mean square of 4.79. On their own k-mesh, these sums have 0.46 states per eV and atom at the Fermi level.", "The resistivity times λ is 13.0 × 10⁻¹⁶ Ω m² along b, 13.1 normal to the ab plane and 15.6 along a, with a harmonic mean of 13.8."]}, "run_times": {"this_property": ["r²SCAN single point with band energies, 8 runs (11 atoms, 243 k-points): from 12 s (bands at 112 k-points) to 32 s (bands at 1,171 k-points) on 16 vCPUs (AMD EPYC), summing to 2.4 min.", "BoltzTraP2, band interpolation and Boltzmann transport, 4 runs (11 atoms): from 7 s (6 bands, 112 irreducible k-points) to 27 s (7 bands, 2,342 irreducible k-points) on 4 vCPUs (AMD EPYC), summing to 53 s.", "Together these used 42 vCPU-minutes."]}}